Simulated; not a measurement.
{"formula": "LuTaO4", "space_group": "I4_1/a", "property": "phonon spectrum", "method": {"name": "harmonic phonons by finite displacements in r²SCAN", "program": "Our DFT code for the forces and phonopy 4.13 for the interpolation, with our own scripts for the force constants and sums", "known_error": "In our tests of r²SCAN, 11 of 136 crystals with a measured structure had an imaginary mode, and in 7 crystals whose lowest mode was at 20i to 73i cm⁻¹, VASP's lay within 9 cm⁻¹ of it."}, "notes": ["The force constants are from frozen waves at 4 distinct wavevectors, on a superlattice that is at least 10 Å across.", "The LO–TO splitting is from Born charges and ε∞ found by perturbation theory in our DFT code with r²SCAN.", "The zone's boundary is listed only where a wave doubles the cell.", "A negative frequency is an imaginary one.", "Wavevectors q are in the reciprocal axes of the conventional cell.", "The values leave out spin–orbit coupling.", "The remaining notes are on the crystal's structure and ground state.", "In a wide-gap oxide of Ti, V, Nb, Ta, Mo or W, the gap in r²SCAN is typically 0 to 15% below the measured edge of absorption, by our tests."], "caution": "Some of these results are doubtful; see the notes after them.", "structure": {"origin_choice": 2, "cell": {"a": 5.134, "c": 10.794}, "sites": [["Lu", "4a", 0, 0.25, 0.125], ["Ta", "4b", 0, 0.25, 0.625], ["O", "16f", 0.1848, 0.0007, 0.2834]], "relaxed_in": "r²SCAN", "starting_structure": "a guess, made by putting other elements into another crystal's structure, and relaxing or resizing it with learned potentials"}, "values": {"has_imaginary_modes": true, "most_imaginary_frequency_cm-1": -26, "most_imaginary_at": "q = (1/2, 0, 1/2)", "highest_frequency_cm-1": 838, "optical_frequencies_at_gamma_cm-1": [81, 103, 111, 111, 113, 113, 159, 159, 163, 170, 170, 198, 238, 277, 324, 337, 359, 359, 364, 364, 448, 448, 465, 472, 557, 637, 637, 657, 711, 711, 722, 814, 816], "frequencies_at_zone_boundary_cm-1": {"q = (1/2, 0, 1/2)": [-26, 69, 89, 103, 115, 126, 129, 134, 143, 149, 154, 160, 189, 191, 218, 255, 290, 307, 324, 355, 385, 391, 413, 445, 448, 466, 480, 501, 640, 652, 666, 699, 734, 804, 808, 835], "q = (0, 0, 1)": [25, 25, 64, 64, 69, 69, 109, 109, 137, 137, 146, 146, 175, 175, 256, 256, 279, 279, 319, 319, 430, 430, 430, 430, 441, 441, 513, 513, 642, 642, 711, 711, 754, 754, 817, 817], "q = (1/2, 1/2, 0)": [82, 82, 89, 89, 112, 112, 115, 115, 167, 167, 180, 180, 198, 198, 237, 237, 339, 339, 352, 352, 380, 380, 422, 422, 446, 446, 483, 483, 660, 660, 662, 662, 755, 755, 828, 828]}, "dispersion_cm-1": {"(ζ, 0, 0)": {"ζ = 0": [0, 0, 0, 81, 103, 111, 113, 113, 136, 159, 159, 163, 170, 198, 231, 238, 277, 324, 337, 359, 364, 364, 404, 448, 448, 465, 472, 557, 637, 657, 711, 711, 722, 807, 814, 816], "ζ = 1/2*": [-33, 63, 88, 102, 112, 125, 126, 143, 144, 145, 154, 160, 183, 191, 226, 255, 271, 305, 334, 372, 380, 403, 417, 437, 444, 461, 476, 503, 642, 655, 664, 700, 735, 803, 806, 837], "ζ = 1": [25, 25, 64, 64, 69, 69, 109, 109, 137, 137, 146, 146, 175, 175, 256, 256, 279, 279, 319, 319, 430, 430, 430, 430, 441, 441, 513, 513, 642, 642, 711, 711, 754, 754, 817, 817]}, "(ζ, ζ, 0)": {"ζ = 0": [0, 0, 0, 81, 103, 111, 113, 113, 136, 159, 159, 163, 170, 198, 231, 238, 277, 324, 337, 359, 364, 364, 404, 448, 448, 465, 472, 557, 637, 657, 711, 711, 722, 807, 814, 816], "ζ = 1/4*": [46, 49, 82, 103, 112, 122, 131, 133, 139, 151, 157, 158, 188, 195, 241, 265, 279, 312, 339, 361, 367, 376, 429, 432, 448, 460, 462, 523, 643, 655, 684, 703, 718, 802, 808, 834], "ζ = 1/2": [82, 82, 89, 89, 112, 112, 115, 115, 167, 167, 180, 180, 198, 198, 237, 237, 339, 339, 352, 352, 380, 380, 422, 422, 446, 446, 483, 483, 660, 660, 662, 662, 755, 755, 828, 828]}, "(0, 0, ζ)": {"ζ = 0": [0, 0, 0, 81, 106, 111, 111, 113, 113, 159, 159, 163, 170, 170, 238, 277, 284, 324, 337, 359, 359, 364, 364, 448, 448, 472, 520, 557, 637, 637, 711, 711, 722, 779, 814, 816], "ζ = 1/2*": [23, 23, 60, 78, 85, 85, 103, 121, 121, 145, 145, 157, 177, 177, 239, 274, 297, 303, 303, 331, 366, 411, 411, 445, 445, 463, 515, 538, 639, 639, 712, 712, 733, 773, 814, 817], "ζ = 1": [25, 25, 64, 64, 69, 69, 109, 109, 137, 137, 146, 146, 175, 175, 256, 256, 279, 279, 319, 319, 430, 430, 430, 430, 441, 441, 513, 513, 642, 642, 711, 711, 754, 754, 817, 817]}}, "density_of_states": {"bin_width_cm-1": 50, "percent_of_modes": [2, 8, 15, 12, 4, 5, 7, 6, 9, 7, 2, 0, 3, 7, 4, 2, 6], "percent_imaginary": 0.6}, "mean_frequency_cm-1": null, "zero_point_energy_meV_per_atom": null, "vibrational_entropy_J_per_K_mol_atoms": null, "isochoric_heat_capacity_J_per_K_mol_atoms": null}, "ground_state": {"method": "r²SCAN", "program": "our DFT code", "energy_above_hull_meV_per_atom": 14, "magnetic_order": "none"}, "repeats": [{"of": "harmonic phonons", "report": ["Where the record gives no value, any figure that this repeat has for it isn't a value either.", "VASP repeated the harmonic phonons with r²SCAN, on our DFT code's structure, at all its wavevectors. The Born charges and ε∞ are our DFT code's.", "Stability of the harmonic phonons in r²SCAN: there are imaginary modes at 1 of the 4 wavevectors that were calculated. The lowest mode is 29i cm⁻¹ at q = (1/2, 0, 1/2). It has 54% of its kinetic energy on Ta, 23% on Lu and 23% on O. O moves furthest. So the crystal would distort at 0 K, unless zero-point motion prevents it. Heat can make such a structure stable, which harmonic phonons can't show. The interpolation between the waves goes down to 45i cm⁻¹, which may be its own error. Here q is in the reciprocal axes of the conventional cell.", "At Γ the optical modes are at 79, 104, 108 (×2), 115 (×2), 161 (×2), 167, 174 (×2), 202, 243, 277, 330, 342, 366 (×2), 367 (×2), 453 (×2), 470, 475, 561, 650 (×2), 668, 723 (×2), 733, 823 and 826 cm⁻¹. That is without the field of a longitudinal wave, which raises no mode above the highest. The whole spectrum's top is 848 cm⁻¹.", "On the zone's boundary, where a wave doubles the cell, the lowest mode at each point is 29i cm⁻¹ at q = (1/2, 0, 1/2), 17 cm⁻¹ at q = (0, 0, 1) and 81 cm⁻¹ at q = (1/2, 1/2, 0).", "The following don't count as values, since they need every mode to be real. With every imaginary mode, which is 0.7% of all, taken as a real one of the same size, the sums over the zone give a mean frequency of 362 cm⁻¹, a zero-point energy of 67.4 meV per atom, and at 298 K an entropy of 21.7 and a heat capacity of 18.8 J/(K·mol of atoms). The lowest gap in the spectrum runs from 561 to 650 cm⁻¹.", "For this check both codes moved the atoms by about 0.025 Å, and not the first run's 0.003, so our test by energy that the electrons kept their state is looser. VASP's energy at rest isn't tested, since the codes' energies can't be compared.", "VASP repeated the forces on our DFT code's structure. VASP finds a mode of 29i cm⁻¹ at q = (1/2, 0, 1/2), so it gives no value that needs every mode to be real."], "run_times": {"this_calculation": ["Our DFT code, r²SCAN single point, 10 runs (12 atoms, 128 k-points): 22 to 31 s each on 4 vCPUs (AMD EPYC), summing to 4.5 min.", "Our DFT code, r²SCAN single point, 32 runs (24 atoms, 64 k-points): 12 to 29 s each on 16 vCPUs, summing to 10 min.", "phonopy, phonon spectrum and thermal properties from given force constants (12 atoms): 17 s on 4 vCPUs (Intel Xeon)."]}}], "notes_on_the_results": {"notes": ["There are imaginary modes at 1 of the 4 wavevectors that were calculated. The lowest calculated mode is 26i cm⁻¹ at q = (1/2, 0, 1/2). It has 54% of its kinetic energy on Ta, 23% on Lu and 23% on O. O moves furthest. So the crystal would distort at 0 K, unless zero-point motion prevents it. Heat can make such a structure stable, which harmonic phonons can't show. The interpolation between the waves goes down to 43i cm⁻¹, which may be its own error.", "The optical frequencies at Γ are without the shift of the longitudinal modes, which takes none above the highest.", "The sums over the modes don't count as values, since they need every mode to be real. With every imaginary mode, which is 0.6% of all, taken as a real one of the same size, the sums over the zone give a mean frequency of 358 cm⁻¹, a zero-point energy of 66.5 meV per atom, and at 298 K an entropy of 21.9 and a heat capacity of 18.9 J/(K·mol of atoms). The lowest gap in the spectrum runs from 557 to 637 cm⁻¹.", "The dispersion's lines are in the reciprocal axes of the conventional cell, and run from Γ up to the wave that doubles the primitive cell. A point with * is interpolated, which is least sure for the lowest branches, and can make a real mode imaginary. At ζ = 0 the longitudinal modes have their shift for that direction. A mode with * that lies below the lowest calculated one may be the interpolation's own error. Here the interpolation may well make the lowest modes too soft.", "The remaining notes are on the crystal's structure and ground state.", "The crystal lies 14 meV per atom above another structure of this formula, one from the Materials Project in space group P2/c."]}, "run_times": {"this_property": ["Our DFT code, r²SCAN single point, 11 runs (12 atoms, 128 k-points): 12 to 40 s each on 4 vCPUs (AMD EPYC), summing to 5.3 min.", "Our DFT code, r²SCAN single point, 32 runs (24 atoms, 64 k-points): 11 to 27 s each on 16 vCPUs (AMD EPYC), summing to 9.8 min.", "Our DFT code, r²SCAN DFPT permittivity and Born charges with their ground state (12 atoms, 75 k-points, further k-points of its own for the field's response): 7 s on 16 vCPUs (AMD EPYC).", "phonopy, phonon spectrum and thermal properties from given force constants (12 atoms): 18 s on 4 vCPUs (Intel Xeon).", "phonopy, phonon density of states from given force constants (12 atoms): 10 s on 4 vCPUs (Intel Xeon).", "phonopy, phonon dispersion from given force constants (12 atoms): 1 s on 4 vCPUs (Intel Xeon).", "Together these used 3.0 vCPU-hours."]}}